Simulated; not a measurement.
{"formula": "CaAuInAl", "space_group": "C2/m", "property": "optical response and colour of a metal", "method": {"name": "r²SCAN", "program": "dft", "known_error": "In our tests on 21 metals, its reflectance near 633 nm missed the measured one by 4 percentage points in the median, but by 19 to 28 in copper, TiN and AuAl₂, and in an earlier test by 38 in VN."}, "notes": ["The spectrum is that of independent particles, without local fields or spin–orbit coupling. The free electrons' damping isn't calculated, but taken as 0.1 eV. The transitions between bands are smeared by 0.1 eV, and their lifetimes, which would smooth peaks and dips, are left out.", "A reflectance is a flat surface's at normal incidence, and the colour is that of its mirror reflection in daylight. They and ε are means over polarisations. The film is free-standing and has that mean ε, and the sunlight is AM1.5G. The sphere is far smaller than the wavelength, and a value for a range is a mean over photon energy.", "r²SCAN puts the filled d bands of Au too high, so any transitions from them begin too low, in a true metal by some tenths of an eV.", "The lowest plasmon is taken as the first energy at which ε₁ rises through zero with an ε₂ under 2, or under 5 if that zero is sharp. The strongest peak of energy loss can lie far higher. Over 8 eV ε₁ often grazes zero, so the plasmon can be many eV wide, and another zero could have counted. Its energy hasn't been tested against measurement."], "values": {"unscreened_plasma_energy_of_free_electrons_eV": 4.51, "least_unscreened_plasma_energy_over_polarisations_eV": 4.02, "polarisation_of_plasmon_and_onset": "in the direction in which the crystal conducts best", "lowest_plasmon_eV": 12.13, "interband_onset_eV": null, "reflectance_percent": {"450 nm": 62, "550 nm": 55, "633 nm": 55, "650 nm": 55}, "permittivity_at_633_nm": {"ε1": 0.22, "ε2": 23}, "interband_ε2": {"0.5 eV": 37, "0.75 eV": 31, "1 eV": 25, "1.25 eV": 24, "1.5 eV": 23, "2 eV": 22, "3 eV": 15, "5 eV": 4.7}, "colour_CIELAB": {"L*": 80, "a*": 1, "b*": -5, "C*": 5}, "sunlight_absorbed_by_an_opaque_piece_percent": 41, "daylight_through_a_10_nm_film_percent": 20, "width_of_hyperbolic_range_eV": 0.0, "absorption_of_a_small_sphere_in_water_um2_per_um3": {"400 to 700 nm": 13, "700 to 1350 nm": 5.8}, "mean_interband_ε2_from_800_to_2500_nm": 27}, "structure": {"cell": {"a": 10.571, "b": 4.483, "c": 7.342, "beta": 91.34}, "sites": [["Ca", "4i", 0.075, 0, 0.264], ["Au", "4i", 0.2105, 0, 0.7194], ["In", "4i", 0.3609, 0, 0.0513], ["Al", "4i", 0.3651, 0, 0.4439]], "relaxed_in": "r²SCAN", "starting_structure": "a calculated one from the Open Quantum Materials Database"}, "ground_state": {"method": "r²SCAN", "program": "dft", "energy_above_hull_meV_per_atom": 31, "magnetic_order": "none"}, "notes_on_the_results": {"notes": ["The free electrons' plasma energy is 4.51 eV (5.1 along b, 4.3 nearly perpendicular to the ab plane and 4.0 at 3° from a). The plasmon is given for light polarised in the direction in which the crystal conducts best. That polarisation's ε₁ first rises through zero at 1.45 eV, but with an ε₂ of 14 that is too damped to count as a plasmon. The lowest zero that is sharp, or has little loss, is the plasmon at 12.13 eV.", "For light polarised in the direction in which the crystal conducts best, the ε₂ of the transitions between bands is already over 1 at 0.3 eV, the lowest energy that is looked at, so no onset is given. A clear window, in which it stays under 1 just above the plasmon, is looked for only where the plasmon lies under 5 eV.", "At 633 nm, by axis, ε is −4.1 + 29i at 43° from a, −2.2 + 24i at 44° from c and 6.9 + 16i along b. Depending on the polarisation, the reflectance runs from 45 to 63%, a contrast of 18 points.", "The absorption of a small sphere of it in water has no strong, clear peak between 0.5 and 5 eV, but rises to 111 μm² per μm³ by 5 eV. The sphere's plasmon needs ε₁ near −3.5 and a small ε₂.", "From 0.78 eV to 2.54 eV, ε₁ is negative for one polarisation and positive for another. But to count as hyperbolic it has to be larger in size than ε₂ in both, and no such range is 0.05 eV wide. Within that stretch it comes nearest at 1.13 eV, where ε is −8.2 + 17i along b and 12 + 24i along a."]}, "run_times": {"this_property": ["r²SCAN single point with independent-particle optics (8 atoms, 320 k-points, 80-point k-mesh for the optics, 106 bands, k·p interpolation between the k-points): 66 s on 4 vCPUs (AMD EPYC)."]}}